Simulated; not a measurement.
{"formula": "Ba6PdSb2", "space_group": "P-62m", "property": "plasma frequency and Fermi velocity", "method": {"name": "r²SCAN+rVV10", "program": "The DFT code and BoltzTraP2 26.3.1", "known_error": "In our tests on 28 metals, its plasma frequencies missed the measured ones by 13% in the median and were mostly too high, most of all in the magnets Fe and FeSn, at 1.7 and 2.6 times the measured."}, "notes": ["BoltzTraP2 interpolated the bands from 378 irreducible k-points. The sums over the Fermi surface are at 300 K, without spin–orbit coupling. The plasma frequency is Drude's, unscreened. All electrons are taken to have one mean free path λ, which isn't calculated. Correlations that make electrons heavier are left out.", "These are the figures of the magnetic order that is given, and can change much with that order."], "caution": "The crystal's structure or ground state is in some doubt; see the notes after the results.", "structure": {"cell": {"a": 9.108, "c": 4.974}, "sites": [["Ba", "3f", 0.4249, 0, 0], ["Ba", "3g", 0.7546, 0, 0.5], ["Pd", "1a", 0, 0, 0], ["Sb", "2d", "1/3", "2/3", 0.5]], "relaxed_in": "r²SCAN+rVV10", "starting_structure": "a calculated one from the Alexandria database"}, "values": {"plasma_frequency_eV": 1.73, "rms_fermi_velocity_1e5_m_per_s": 2.28, "resistivity_times_mean_free_path_1e-16_ohm_m2": 40.7, "lowest_plasma_frequency_eV": 1.69, "highest_plasma_frequency_eV": 1.83, "resistivity_times_mean_free_path_along_best_axis_1e-16_ohm_m2": 35.5, "resistivity_times_mean_free_path_along_worst_axis_1e-16_ohm_m2": 43.9, "spin_polarisation_of_current_percent": 12}, "ground_state": {"method": "r²SCAN+rVV10", "program": "dft", "energy_above_hull_meV_per_atom": 79, "magnetic_order": "ferromagnetic", "kind_of_order_is_decided_in_this_method": false}, "notes_on_the_results": {"notes": ["The plasma frequency is 1.69 eV in the ab plane and 1.83 along c, with a root mean square of 1.73.", "The resistivity times λ is 43.9 × 10⁻¹⁶ Ω m² in the ab plane and 35.5 along c, with a harmonic mean of 40.7.", "The mean plasma frequency is 1.30 eV for the majority spin and 1.15 eV for the minority spin, which add in squares. In these sums the two spins have 0.48 and 0.40 states per eV and atom, with root-mean-square velocities of 2.30 and 2.25 × 10⁵ m/s. With one relaxation time, the current's spin polarisation is 12%, in favour of the majority spin.", "The remaining notes are on the crystal's structure and ground state.", "The magnetic order is undecided, since the lowest states are too close to rank with confidence. DFT often gives a metal weak moments that the real one lacks, so this one's may not be real."]}, "run_times": {"this_property": ["r²SCAN+rVV10 single point with band energies, 7 runs (9 atoms, 360 k-points, spin-polarised): from 40 s (bands at 30 k-points) to 2.7 min (bands at 70 k-points) on 16 vCPUs, summing to 9.7 min.", "BoltzTraP2, band interpolation and Boltzmann transport, 4 runs (9 atoms): from 5 s (11 bands, 30 irreducible k-points) to 7 s (12 bands, 378 irreducible k-points) on 4 vCPUs (AMD EPYC), summing to 22 s.", "Together these used 2.6 vCPU-hours."]}}